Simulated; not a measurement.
{"formula": "Pb4Zr3TiO12", "space_group": "Pm", "property": "lattice thermal conductivity", "of": {"temperature_K": 300}, "method": {"name": "harmonic phonons by finite displacements in r²SCAN", "program": "Our DFT code for the forces and phonopy 4.13 for the interpolation, with our own scripts for the force constants and sums", "known_error": "In our tests of r²SCAN, 11 of 136 crystals with a measured structure had an imaginary mode, and in 7 crystals whose lowest mode was at 20i to 73i cm⁻¹, VASP's lay within 9 cm⁻¹ of it."}, "notes": ["Wavevectors q are in the reciprocal axes of the conventional cell.", "The vibrations are calculated without spin–orbit coupling, which can shift them with such heavy atoms.", "The remaining notes are on the crystal's structure and ground state.", "In a wide-gap oxide of Ti, V, Nb, Ta, Mo or W, the gap in r²SCAN is typically 0 to 15% below the measured edge of absorption, by our tests.", "With spin–orbit coupling a gap in r²SCAN is usually too narrow, so it needn't be nearer the real one than the gap without."], "caution": "Some of these results are doubtful; see the notes after them.", "values": {"conductivity_W_per_m_K": null}, "structure": {"cell": {"a": 4.212, "b": 11.591, "c": 5.823, "beta": 91.01}, "sites": [["Pb", "1a", 0, 0, 0], ["Pb", "1b", -0.0028, 0.5, -0.0048], ["Pb", "2c", 0.9923, 0.2619, 0.4875], ["Zr", "1a", 0.5539, 0, 0.4537], ["Zr", "2c", 0.552, 0.2543, 0.9497], ["Ti", "1b", 0.532, 0.5, 0.451], ["O", "1a", 0.0767, 0, 0.4091], ["O", "1b", 0.1089, 0.5, 0.4264], ["O", "2c", 0.0753, 0.2604, 0.916], ["O", "2c", 0.6038, 0.1205, 0.1707], ["O", "2c", 0.6057, 0.3793, 0.6688], ["O", "2c", 0.6053, 0.1352, 0.6739], ["O", "2c", 0.6121, 0.3836, 0.1927]], "relaxed_in": "r²SCAN", "starting_structure": "a calculated one from the Materials Project"}, "ground_state": {"method": "r²SCAN", "program": "our DFT code", "energy_above_hull_meV_per_atom": 31, "magnetic_order": "none"}, "notes_on_the_results": {"notes": ["No conductivity was calculated, since the Boltzmann equation needs every phonon to be real.", "There are imaginary modes at 1 of the 8 wavevectors that were calculated. The lowest calculated mode is 41i cm⁻¹ at q = (1/2, 0, 0). It has 99% of its kinetic energy on O. O moves furthest. So the crystal would distort at 0 K, unless zero-point motion prevents it. Heat can make such a structure stable, which harmonic phonons can't show."]}, "run_times": {"this_property": ["Our DFT code, r²SCAN single point (20 atoms, 64 k-points): 42 s on 4 vCPUs (AMD EPYC).", "Our DFT code, r²SCAN single point, 285 runs: from 11 s (20 atoms, 64 k-points) to 73 s (40 atoms, 32 k-points) on 16 vCPUs (AMD EPYC), summing to 2.3 h.", "Our DFT code, r²SCAN DFPT permittivity and Born charges with their ground state (20 atoms, 40 k-points, further k-points of its own for the field's response): 4 s on one H100 GPU.", "phonopy, phonon spectrum and thermal properties from given force constants (20 atoms): 6 s on 4 vCPUs (AMD EPYC).", "phonopy, phonon density of states from given force constants (20 atoms): 3 s on 4 vCPUs (AMD EPYC).", "Together these used 37 vCPU-hours and 4 s of an H100."]}}